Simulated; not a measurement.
{"formula": "AgBi2VO6", "space_group": "R3", "property": "effective masses", "method": {"name": "r²SCAN without spin–orbit coupling or phonons, as the bare bands' conductivity masses, averaged over each edge's carriers at 300 K", "program": "The DFT code and BoltzTraP2 26.3.1", "known_error": "Without spin–orbit coupling, masses in compounds of Tl, Pb, Bi, Po or At can be far off, and in our tests on two lead chalcogenides were about four times the measured ones or more."}, "notes": ["A carrier's mass is the harmonic mean over directions.", "The distance to the next band is the least at one k-point, among the states within 0.1 eV of the edge.", "Spin–orbit coupling on its heavy atoms can change the masses markedly.", "Coordinates of k are in the reciprocal axes of the conventional cell.", "The remaining notes are on the crystal's structure and ground state.", "r²SCAN puts Cu's and Ag's filled d levels too high, so such a compound's gap is typically 0.8 to 1.5 eV too narrow, and can close.", "With spin–orbit coupling a gap in r²SCAN is usually too narrow, so it needn't be nearer the real one than the gap without."], "caution": "The crystal's structure or ground state is in some doubt; see the notes after the results.", "values": {"electron_mass_mₑ": 2.3, "electron_masses_by_direction_mₑ": {"in the ab plane": 1.9, "along c": 3.5}, "electron_density_of_states_mass_mₑ": 6.5, "effective_density_of_conduction_states_at_300_K_per_cm3": 4.2e+20, "conduction_bottom_at": "near k = (0.32, −0.16, 1.25)", "distance_to_the_next_conduction_band_eV": 0.14, "hole_mass_mₑ": 2.0, "hole_masses_by_direction_mₑ": {"in the ab plane": 1.5, "along c": 7.5}, "hole_density_of_states_mass_mₑ": 7.7, "effective_density_of_valence_states_at_300_K_per_cm3": 5.4e+20, "valence_top_at": "near k = (0.28, 0, 0.45)", "distance_to_the_next_valence_band_eV": 0.29}, "structure": {"cell": {"a": 5.808, "c": 14.346}, "sites": [["Ag", "3a", 0, 0, 0], ["Bi", "3a", 0, 0, 0.2533], ["Bi", "3a", 0, 0, 0.75], ["V", "3a", 0, 0, 0.4692], ["O", "9b", 0.0064, 0.7453, 0.3638], ["O", "9b", 0.0592, 0.2946, 0.5225]], "relaxed_in": "r²SCAN", "starting_structure": "a calculated one from the Alexandria database"}, "ground_state": {"method": "r²SCAN", "program": "dft", "energy_above_hull_meV_per_atom": 89, "magnetic_order": "none"}, "notes_on_the_results": {"notes": ["The remaining notes are on the crystal's structure and ground state.", "By learned potentials' estimate, a mixture with Bi₃VO₇ (from OQMD, space group P-1), which is large and not calculated here, lies about 6 meV per atom below the lowest calculated mixture of competing phases. That is too little for an estimate to count, so the energy above the hull may be too low. The estimate rests on a structure that a learned potential relaxed, and DFT didn't."]}, "run_times": {"this_property": ["r²SCAN single point with band energies, 2 runs (10 atoms, 4×4×4 k-mesh): 7 s (bands at 2 k-points) and 15 s (bands at 60 k-points) on 4 vCPUs (AMD EPYC).", "r²SCAN single point with band energies, 4 runs (10 atoms, 4×4×4 k-mesh): from 11 s (bands at 268 k-points) to 16 s (bands at 320 k-points) on 16 vCPUs (AMD EPYC), summing to 52 s.", "BoltzTraP2, band interpolation and Boltzmann transport (10 atoms, 6 bands, 581 irreducible k-points): 10 s on 4 vCPUs (AMD EPYC).", "Together these used 16 vCPU-minutes."]}}